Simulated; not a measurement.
{"material": "amorphous In₇₇Sn₁₈Zr₅ oxide", "nominal_atomic_percent": {"In": 29.45, "O": 61.76, "Sn": 6.88, "Zr": 1.91}, "how_its_cells_were_made": "The learned potential PET-MAD-S 1.6 cooled 6 melts of about 102 atoms (starting temperature 3200 to 3700 K) at 70 to 240 K/ps, with its pressure corrected to DFT's, to 45% of their starting temperature, and then to 300 K in a few ps. VASP, in r²SCAN+rVV10 without spin, then relaxed each glass's atoms and volume at 0 K. Springs kept the hot anions from pairing. So fast a quench leaves more disorder than a real glass has, and the composition may really crystallise or unmix.", "cell": "Number 4 of 6. One cell's values scatter about the glass's.", "atoms_in_the_cell": {"In": 30, "O": 63, "Sn": 7, "Zr": 2}, "structure": {"method": "A learned potential's quench, last relaxed in r²SCAN+rVV10 by our DFT code.", "cubic_cell_side_angstrom": 11.034, "positions_angstrom": {"In": [[10.46, 8.38, 1.94], [8.64, 8.64, 5.23], [0.87, 8.73, 7.45], [5.61, 7.25, 3.2], [8.9, 2.69, 4.38], [4.8, 9.56, 0.65], [10.47, 3.05, 9.71], [6.49, 1.04, 10.28], [0.58, 1.27, 1.82], [5.74, 2.69, 4.03], [4.38, 6.87, 9.2], [0.6, 6.74, 4.56], [3.13, 4.48, 6.45], [3.93, 7.75, 6.27], [10.51, 7.07, 9.85], [1.26, 1.61, 7.87], [5.18, 4.84, 0.88], [2.91, 4.38, 3.25], [2.71, 9.39, 3.8], [3.81, 10.07, 8.62], [3.69, 1.9, 1.05], [8.26, 10.82, 2.49], [9.33, 10.37, 10.41], [2.57, 1.52, 4.59], [6.45, 5.54, 6.29], [2.28, 4.48, 9.92], [7.53, 7.23, 0.41], [8.57, 0.62, 7.57], [8.37, 5.59, 3.73], [8.2, 2.83, 1.13]], "O": [[4.08, 0.17, 4.13], [1.3, 7.93, 3.0], [1.77, 10.67, 8.51], [6.46, 3.11, 10.94], [3.48, 8.75, 1.99], [3.8, 3.57, 10.92], [2.19, 0.54, 0.63], [10.9, 10.51, 0.82], [7.19, 7.02, 4.73], [5.92, 1.39, 5.84], [4.75, 3.32, 2.33], [3.42, 6.25, 10.93], [4.82, 0.85, 9.0], [4.65, 8.6, 4.49], [5.59, 4.11, 7.79], [7.49, 9.66, 6.68], [4.5, 5.87, 5.56], [0.09, 6.69, 7.92], [0.36, 5.13, 10.43], [2.14, 2.44, 2.7], [3.11, 5.39, 8.27], [6.15, 8.3, 1.49], [1.46, 2.56, 9.65], [9.07, 1.06, 5.67], [2.95, 8.12, 8.07], [9.74, 4.44, 5.1], [1.47, 5.31, 1.92], [10.58, 2.85, 0.85], [5.83, 7.21, 7.54], [7.39, 1.81, 3.04], [10.38, 9.79, 6.4], [10.02, 1.17, 3.24], [1.75, 5.07, 4.96], [5.27, 0.5, 0.86], [1.33, 10.94, 3.66], [3.21, 2.42, 7.19], [10.17, 6.45, 2.97], [0.94, 1.29, 5.86], [3.98, 6.05, 2.5], [1.9, 8.3, 5.57], [8.78, 4.07, 10.35], [9.85, 6.97, 5.68], [10.07, 1.0, 9.0], [4.78, 9.81, 6.84], [8.22, 0.81, 0.55], [9.8, 9.53, 3.69], [7.07, 4.09, 4.81], [8.34, 7.79, 9.5], [8.68, 9.16, 1.08], [7.62, 10.53, 9.17], [9.51, 6.55, 0.57], [5.46, 8.8, 9.67], [7.19, 2.14, 8.43], [3.16, 9.29, 10.44], [10.83, 3.64, 7.71], [10.87, 9.16, 9.4], [6.19, 5.8, 10.2], [7.16, 9.9, 3.99], [6.85, 5.79, 2.05], [3.83, 3.21, 4.82], [0.93, 7.97, 0.38], [9.1, 4.03, 2.53], [8.11, 5.21, 7.66]], "Sn": [[1.37, 10.02, 10.58], [2.46, 7.1, 1.45], [10.7, 0.02, 4.86], [5.19, 2.15, 7.55], [6.98, 8.7, 8.37], [10.01, 5.26, 6.92], [7.13, 4.2, 9.23]], "Zr": [[5.66, 10.44, 5.18], [10.6, 4.96, 1.35]]}}, "density": {"method": "The volume that VASP's r²SCAN+rVV10 gave after the learned potential's quench.", "known_error": "It was 4% from the measured density (root mean square) in 45 oxide glasses and dense films.", "g_per_cm3": 6.76}, "thermal_conductivity": {"method": "Calculated by the harmonic theory of Allen and Feldman, in r²SCAN+rVV10 without spin, by our plane-wave PAW DFT code. That relaxed the cell's atoms again at its volume, to 0.003 eV/Å, and found its force constants by perturbation theory, at 500 eV and Γ. They were interpolated to 4×4×4 wavevectors, with the long-ranged forces of the Born charges. A mode's diffusivity sums its couplings to the others by the heat flux, and we gave that sum's delta function a Gaussian's standard deviation of 0.99 meV, which is four spacings of the lower half of the modes. The modes have Bose–Einstein statistics, and the structure is frozen at every temperature. Anharmonicity, the long free paths of sound waves, any electrons' heat and a film's interfaces are left out.", "known_error": "It usually reads low, and it failed its check on films. For about 55 bulk oxide glasses at room temperature, it gave a median 0.8 of the measured value, and 0.65 to 1.1 for eight in ten. About a quarter of those were measured as diffusivities, which we multiplied by our own heat capacities. For 19 oxide and nitride films the median was 0.8 too, but that range was 0.5 to 1.6, and it predicted the changes between one laboratory's films no better than assuming none. In–Zn and In–Ga–Zn oxides read 0.45 to 0.75, and no oxide of Hf or Zr could be checked. Other temperatures are nearly unchecked, and the cold values can be much lower still, as Si₃N₄'s was at 100 K.", "at_300_k_w_per_m_k": 0.826, "along_x_y_and_z_at_300_k_w_per_m_k": [0.789, 0.791, 0.898], "by_temperature_w_per_m_k": {"100 K": 0.453, "150 K": 0.602, "200 K": 0.705, "250 K": 0.777, "300 K": 0.826, "400 K": 0.885, "500 K": 0.917, "600 K": 0.936}}, "dielectric_response": {"method": "Perturbation theory in r²SCAN+rVV10 by our DFT code, on a shifted 2×2×2 mesh, with the ions' part from the harmonic modes at Γ. One soft mode can dominate that part in a cell.", "known_error": "These weren't themselves checked against measurements. In 356 oxide cells both constants were a median 2% above those of a method in VASP, whose static constant erred by about 25% against measured oxides. That one was 1.6 to 1.8 times too high for five of nine films with much La or Zr, and only 0.4 to 0.6 of the four highest measured constants, those of Nb₂O₅, SrTa₂O₆, LaLuO₃ and a bismuth borate.", "electronic_dielectric_constant": 4.42, "static_dielectric_constant": 15.4, "mean_born_charges_e": {"In": 3.31, "O": -2.17, "Sn": 3.96, "Zr": 4.9}}, "notes_on_the_results": {"remarks": ["1 of the 6 melts showed Bragg peaks at first, and ended amorphous only when cooled again, faster."]}, "run_times": ["r²SCAN+rVV10 relaxation, perturbation theory with a field and Allen–Feldman sums in our DFT code (102 atoms): 687 s on 16 vCPUs (AMD EPYC)."]}